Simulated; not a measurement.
{"subject": "A step of wet etching: the Al–O bond of AlF₂(H₂O)–OAl(OH)₂(H₂O), attacked in water by HCl, with 3 further water molecules", "context": "The cluster is a free molecule that stands for one site of Al₂O₃, with no lattice to hold it. A metal starts with at most four neighbours here, fewer than it has in many solids, and so may react far more easily than its film. Its levels include its uptake of water, which is taken to be fast, so they aren't like for like with a nonmetal's. It can take up only the case's own few waters, which it shares with any second metal, so it may still have too few. The etchant is met in hydrochloric acid and the SC-2 clean. Clusters and etchants are crossed systematically, so this needn't be a workable etch, and one step's rate isn't a film's etch rate.", "cluster_smiles": "[OH][Al]([OH])(<-[OH2])[O:2][Al:1](<-[OH2])([F])[F]", "etchant_smiles": "[ClH:3]", "numbered_atoms": "1 is the centre, 2 leaves it, and 3 or an atom like it attacks. Protons on N, O, S and halogens are free to move, so the names are of the starting forms.", "total_charge": 0, "method": {"search": "A learned potential (OrbMol-v2), with a correction for the solvent that we fitted to DFT, searched at random for the complexes, intermediates and saddles, with protons passing directly or by way of the other molecules. It kept only paths on which the named etchant breaks the named bond, though a water may bind the centre too, and which leave the cluster's other bonds whole. So an attack by another of the molecules, on another bond or on a capping group may be faster. It also left out structures with a further bridge to a metal, which can be much lower. Most of that search ran on a quicker network that we taught to copy the potential, which then refined the lowest. A second search tried more of the waters on each metal, and other ways of sharing them and their protons, at the minima and saddles of the likelier paths, and a third did so again at those that then seemed to decide the barrier. DFT converged those that seemed clearly lower, and ωB97M-V chose among them. B3LYP-D4 binds each of a metal's ligands about 10 kJ/mol more weakly than ωB97M-V. That, and its liking for H₃O⁺, were then allowed for in choosing those forms, the paths and the side wells. All structures are closed shells, so no path by way of radicals, or of the solid's own electrons and holes, was searched.", "structures_and_vibrations": "B3LYP-D4 in PySCF, in a C-PCM continuum of water with SMD's radii (but at least 2 Å for metals), then converged the lowest candidates, followed each saddle downhill to both its ends by relaxations in short steps, and gave the vibrations, by differences of its forces. Its basis is def2-SVP on H to F, and def2-TZVP on heavier atoms without the main groups' f functions, with diffuse functions on N, chalcogens and halogens. Every structure, vibration and energy here is from DFT or beyond. ", "energies": "Final energies are single points by PySCF, in the def2-TZVPD basis with density fitting, in SMD's continuum of water at 25 °C, with SMD18's radii for Br and I and at least 2 Å for each metal. Elements past Kr have def2's scalar-relativistic core potentials, and there is no other relativity, no spin–orbit coupling and no counterpoise correction. The second continuum is C-PCM, with 1.2 times the van der Waals radii (1.32 Å for H, and at least 2.4 Å for metals) and no surface tensions. The values in a vacuum are on the same structures. There most ions with two or more negative charges don't bind their last electrons, which only the basis holds in. CCSD(T) is a composite estimate of its basis limit in a vacuum, with ωB97M-V's solvation energy added: Hartree–Fock in quadruple zeta, MP2's correlation extrapolated from triple and quadruple zeta (both by PySCF), and Psi4's DLPNO-CCSD(T) less its local MP2 in triple zeta, with its normal cut-offs, but for a tight one on pairs and looser ones on triples. The bases are jun-cc-pV(n+d)Z for H, B to F and Al to Cl, cc-pwCVnZ for the d block, and aug-cc-pwCVnZ less its highest diffuse shell for the heavier p block, with core potentials from Cu on. The d block's outer cores and the heavier p block's d shells are correlated, and other cores are frozen. On 14 small reactions of ours, the local approximation was 0.014 eV (0.6% of their mean size) from canonical CCSD(T) on average, and at most 0.04 eV (3%), and bound every complex a little too weakly.", "charges_and_bond_orders": "Charges, Wiberg's bond orders (both in intrinsic atomic orbitals) and frontier levels are ωB97M-V's in SMD. Atoms are numbered by their lines in that point's own structure, and angles are in degrees.", "free_energies": "A free energy adds to each method's energy the zero-point and thermal terms of a rigid rotor and harmonic oscillator, with Grimme's free-rotor entropy for soft modes, at 1 mol/L. Each state is the lowest arrangement that was found for it, with no symmetry number or entropy of conformers, so values are for one bond. Changes of conformer and of hydrogen bonds, the moves of protons away from an intermediate's centre or within the reactants' and products' complexes, and a metal's uptake of water are all taken to be fast.", "barriers_and_rates": "The barrier is the largest rise in free energy along the path, from the separate reactants, their complex, or any intermediate that is reached before that rise's top. B3LYP-D4, with estimated thermal terms, judges which minima off the path are so reached. But where such a minimum seemed deep enough to raise the barrier, and its way in lay within about 30 kJ/mol of that top, ωB97M-V at 25 °C settles it for all methods. Every method's barrier is along the path that is lowest by ωB97M-V, which needn't be its own lowest. Rates are Eyring's, with no tunnelling or recrossing. The continuum is that of pure water at 25 °C at every temperature, which is a rough stand-in for a hot or concentrated bath, and its own entropy is counted in the energy. Bringing molecules together costs a gas's entropy here, so a barrier from the separate reactants probably grows too fast with temperature, by roughly 15 kJ/mol in 100 K, and these rates give no reliable activation energy."}, "known_errors": "These calculations missed their check against measurements, in every method. On 31 measured rates of molecules in water, ωB97M-V's barriers are 13 kJ/mol (17%) off on average, which is over a hundredfold in rate. It orders 49 of 53 clearly different pairs of molecules' rates rightly, but its differences are about as far off as the measured ones are large. Against 19 etch rates of Si, Ge and their compounds, each taken as one site's barrier, it's 27 kJ/mol (30%) off, and orders only 16 of 21 clear pairs rightly, so it doesn't predict selectivities. Its 22 activation energies are 30 kJ/mol (51%) too low on average. No molecule tested an oxidation, fluoride's attack on Si, or any bond of Si or Ge but Si–O, and nothing tested HfO₂, ZrO₂, a low-k film or any III–V compound but AlN. For metals, ωB97M-V's barriers are 15 kJ/mol (29%) too low on average for eight exchanges on dissolved Al and Ga. Against nine etch rates of metals' oxides they are 44 (54%) too low, and order only 8 of 14 clear pairs rightly. In our own tests, three new searches in place of the one, with an earlier and less thorough way of following them up, moved 102 barriers by 4 kJ/mol (6%) on average, 13 of them by over 10, and by at most 26. Converging and vibrating the structures again in a triple-zeta basis on every atom moved 21 smaller cases' barriers by 1.2 kJ/mol (1.4%) on average, and by at most 4. The forces leave out the grid's response. Adding it, on a finer grid, moved 34 structures' free energies by 0.3 kJ/mol on average (0.4% of a typical barrier), and by at most 3.", "separate_reactants": {"about": "The zero of every level is the cluster alone at 1 mol/L, and the etchant together with its waters at 1 mol/L, each in the continuum. That leaves out the coming together of Cl⁻ and H₃O⁺ from a dilute bath, whose free energy is +22 kJ/mol by ωB97M-V at 1 mol/L, from three waters round each. The cluster's form has OH(Al) and OH(Al)(Al) in place of the named form's O(Al)(Al) and OH₂(Al), since none was found that is clearly lower by ωB97M-V. Its metal has taken up no more water there, so the other levels include any that it then binds.", "cluster": {"centre": "Al6", "centre's_charge": 1.68, "centre's_neighbours": [{"atoms": "Al6–O5", "group": "OH(Al), which leaves", "length_ang": 1.817, "bond_order": 0.43, "charge": -0.9, "hydrogen_bonds_accepted": 0}, {"atoms": "Al6–O7", "group": "OH", "length_ang": 1.753, "bond_order": 0.56, "charge": -0.91, "hydrogen_bonds_accepted": 1, "angle_from_the_leaving_atom": 101}, {"atoms": "Al6–F8", "group": "F", "length_ang": 1.693, "bond_order": 0.57, "charge": -0.66, "hydrogen_bonds_accepted": 0, "angle_from_the_leaving_atom": 108}, {"atoms": "Al6–F9", "group": "F", "length_ang": 1.693, "bond_order": 0.57, "charge": -0.66, "hydrogen_bonds_accepted": 0, "angle_from_the_leaving_atom": 110}], "highest_filled_eV": -11.103, "lowest_empty_eV": 0.405}, "etchant_with_its_waters": {"molecules": "Cl⁻ + H₃O⁺ + 2 H₂O", "highest_filled_eV": -9.665}}, "mechanism": "binding first: the metal takes a new group, beside its waters or in place of one, and the bond breaks afterwards", "lowest_path_found": [{"point": "the reactants' complex", "molecules": "Al₂H₁₃O₈F₂⁺ + Cl⁻", "free_energy_at_25_C_kJ_per_mol": {"ωB97M-V": -58.8, "PBE0-D3(BJ)": -39.1, "r²SCAN-D4": -55.0, "LC-ωPBE-D3(BJ)": -51.6, "ωB97M-V in C-PCM": -70.7}, "energy_without_thermal_terms_by_ωB97M-V_kJ_per_mol": -140.0, "centre": "Al6", "centre's_charge": 1.53, "centre's_neighbours": [{"atoms": "Al6–O5", "group": "OH(Al), which leaves", "length_ang": 1.905, "bond_order": 0.38, "charge": -0.89, "hydrogen_bonds_accepted": 0}, {"atoms": "Al6–O7", "group": "OH₂", "length_ang": 1.948, "bond_order": 0.35, "charge": -0.72, "hydrogen_bonds_accepted": 0, "angle_from_the_leaving_atom": 90}, {"atoms": "Al6–F8", "group": "F", "length_ang": 1.791, "bond_order": 0.43, "charge": -0.64, "hydrogen_bonds_accepted": 1, "angle_from_the_leaving_atom": 91}, {"atoms": "Al6–F9", "group": "F", "length_ang": 1.75, "bond_order": 0.49, "charge": -0.69, "hydrogen_bonds_accepted": 0, "angle_from_the_leaving_atom": 174}, {"atoms": "Al6–O11", "group": "OH₂", "length_ang": 1.994, "bond_order": 0.32, "charge": -0.69, "hydrogen_bonds_accepted": 0, "angle_from_the_leaving_atom": 89}, {"atoms": "Al6–O13", "group": "OH₂", "length_ang": 1.965, "bond_order": 0.34, "charge": -0.71, "hydrogen_bonds_accepted": 0, "angle_from_the_leaving_atom": 86}]}, {"point": "saddle 1", "what": "Between the two ends of its descents, Al6–Cl10 forms.", "unstable_mode_per_cm": "53i", "that_mode_mostly_changes": ["Al6–Cl10"], "free_energy_at_25_C_kJ_per_mol": {"ωB97M-V": -33.2, "PBE0-D3(BJ)": -14.1, "r²SCAN-D4": -25.2, "LC-ωPBE-D3(BJ)": -25.2, "ωB97M-V in C-PCM": -46.3}, "energy_without_thermal_terms_by_ωB97M-V_kJ_per_mol": -109.7, "centre": "Al6", "centre's_charge": 1.54, "centre's_neighbours": [{"atoms": "Al6–O5", "group": "OH(Al), which leaves", "length_ang": 1.812, "bond_order": 0.45, "charge": -0.89, "hydrogen_bonds_accepted": 0}, {"atoms": "Al6–O7", "group": "OH", "length_ang": 1.759, "bond_order": 0.57, "charge": -0.95, "hydrogen_bonds_accepted": 1, "angle_from_the_leaving_atom": 108}, {"atoms": "Al6–F8", "group": "F", "length_ang": 1.694, "bond_order": 0.57, "charge": -0.65, "hydrogen_bonds_accepted": 0, "angle_from_the_leaving_atom": 119}, {"atoms": "Al6–F9", "group": "F", "length_ang": 1.745, "bond_order": 0.47, "charge": -0.64, "hydrogen_bonds_accepted": 1, "angle_from_the_leaving_atom": 98}, {"atoms": "Al6–Cl10", "group": "Cl", "length_ang": 2.986, "bond_order": 0.23, "charge": -0.71, "hydrogen_bonds_accepted": 1, "angle_from_the_leaving_atom": 76}]}, {"point": "intermediate 1", "what": "an intermediate with the bond whole, and a new group other than water on the metal", "molecules": "Al₂H₁₁O₇ClF₂ + H₂O", "free_energy_at_25_C_kJ_per_mol": {"ωB97M-V": -46.0, "PBE0-D3(BJ)": -24.6, "r²SCAN-D4": -39.2, "LC-ωPBE-D3(BJ)": -39.5, "ωB97M-V in C-PCM": -60.2}, "energy_without_thermal_terms_by_ωB97M-V_kJ_per_mol": -124.5, "centre": "Al6", "centre's_charge": 1.38, "centre's_neighbours": [{"atoms": "Al6–O5", "group": "OH(Al), which leaves", "length_ang": 1.904, "bond_order": 0.38, "charge": -0.88, "hydrogen_bonds_accepted": 0}, {"atoms": "Al6–O7", "group": "OH₂", "length_ang": 2.002, "bond_order": 0.32, "charge": -0.72, "hydrogen_bonds_accepted": 0, "angle_from_the_leaving_atom": 91}, {"atoms": "Al6–F8", "group": "F", "length_ang": 1.78, "bond_order": 0.43, "charge": -0.66, "hydrogen_bonds_accepted": 1, "angle_from_the_leaving_atom": 93}, {"atoms": "Al6–F9", "group": "F", "length_ang": 1.786, "bond_order": 0.42, "charge": -0.65, "hydrogen_bonds_accepted": 1, "angle_from_the_leaving_atom": 91}, {"atoms": "Al6–Cl10", "group": "Cl", "length_ang": 2.326, "bond_order": 0.63, "charge": -0.58, "hydrogen_bonds_accepted": 0, "angle_from_the_leaving_atom": 93}, {"atoms": "Al6–O13", "group": "OH₂", "length_ang": 1.997, "bond_order": 0.31, "charge": -0.69, "hydrogen_bonds_accepted": 0, "angle_from_the_leaving_atom": 176}]}, {"point": "saddle 2", "what": "Between the two ends of its descents, Al6–O5 breaks.", "unstable_mode_per_cm": "66i", "that_mode_mostly_changes": ["O5–Al6"], "free_energy_at_25_C_kJ_per_mol": {"ωB97M-V": 3.5, "PBE0-D3(BJ)": 11.6, "r²SCAN-D4": 4.1, "LC-ωPBE-D3(BJ)": 7.1, "ωB97M-V in C-PCM": -9.8}, "energy_without_thermal_terms_by_ωB97M-V_kJ_per_mol": -70.1, "centre": "Al6", "centre's_charge": 1.4, "centre's_neighbours": [{"atoms": "Al6–O5", "group": "OH(Al), which leaves", "length_ang": 2.89, "bond_order": 0.09, "charge": -0.9, "hydrogen_bonds_accepted": 1}, {"atoms": "Al6–O7", "group": "OH₂", "length_ang": 1.933, "bond_order": 0.37, "charge": -0.72, "hydrogen_bonds_accepted": 0, "angle_from_the_leaving_atom": 82}, {"atoms": "Al6–F8", "group": "F", "length_ang": 1.733, "bond_order": 0.5, "charge": -0.68, "hydrogen_bonds_accepted": 0, "angle_from_the_leaving_atom": 76}, {"atoms": "Al6–F9", "group": "F", "length_ang": 1.752, "bond_order": 0.45, "charge": -0.64, "hydrogen_bonds_accepted": 1, "angle_from_the_leaving_atom": 76}, {"atoms": "Al6–Cl10", "group": "Cl", "length_ang": 2.216, "bond_order": 0.73, "charge": -0.52, "hydrogen_bonds_accepted": 0, "angle_from_the_leaving_atom": 179}, {"atoms": "Al6–O13", "group": "OH₂", "length_ang": 1.953, "bond_order": 0.35, "charge": -0.72, "hydrogen_bonds_accepted": 0, "angle_from_the_leaving_atom": 84}]}, {"point": "the products' complex", "molecules": "AlH₆O₃ClF₂ + AlH₅O₄ + H₂O", "free_energy_at_25_C_kJ_per_mol": {"ωB97M-V": -32.2, "PBE0-D3(BJ)": -18.3, "r²SCAN-D4": -26.7, "LC-ωPBE-D3(BJ)": -29.1, "ωB97M-V in C-PCM": -46.4}, "energy_without_thermal_terms_by_ωB97M-V_kJ_per_mol": -92.7, "centre": "Al6", "centre's_charge": 1.39, "centre's_neighbours": [{"atoms": "Al6–O5", "group": "OH(Al), which leaves", "length_ang": 3.993, "bond_order": 0, "charge": -0.92, "hydrogen_bonds_accepted": 1}, {"atoms": "Al6–O7", "group": "OH₂", "length_ang": 1.951, "bond_order": 0.34, "charge": -0.73, "hydrogen_bonds_accepted": 0}, {"atoms": "Al6–F8", "group": "F", "length_ang": 1.754, "bond_order": 0.47, "charge": -0.7, "hydrogen_bonds_accepted": 0}, {"atoms": "Al6–F9", "group": "F", "length_ang": 1.789, "bond_order": 0.41, "charge": -0.64, "hydrogen_bonds_accepted": 1}, {"atoms": "Al6–Cl10", "group": "Cl", "length_ang": 2.338, "bond_order": 0.61, "charge": -0.59, "hydrogen_bonds_accepted": 0}, {"atoms": "Al6–O11", "group": "OH₂", "length_ang": 2.002, "bond_order": 0.31, "charge": -0.69, "hydrogen_bonds_accepted": 0}, {"atoms": "Al6–O13", "group": "OH₂", "length_ang": 1.939, "bond_order": 0.36, "charge": -0.72, "hydrogen_bonds_accepted": 0}], "imaginary_modes_counted_as_real_per_cm": ["7i"]}], "barrier": {"at_25_C_kJ_per_mol": {"ωB97M-V": 62.3, "PBE0-D3(BJ)": 50.8, "r²SCAN-D4": 59.1, "LC-ωPBE-D3(BJ)": 58.7, "ωB97M-V in C-PCM": 60.8}, "range_over_the_methods_kJ_per_mol": 11.5, "that_range_as_percent_of_ωB97M-V's_barrier": 18, "by_ωB97M-V_it_runs": "from the reactants' complex to saddle 2", "its_parts_by_ωB97M-V_kJ_per_mol": {"energy_in_a_vacuum": 33.7, "the_continuum": 36.3, "zero_point_energy": -6.3, "thermal_enthalpy": -0.4, "minus_T_times_entropy": -1.0}, "the_same_rise_by_the_structures'_B3LYP-D4_kJ_per_mol": 46.1}, "rates": [{"celsius": 25, "barrier_by_ωB97M-V_kJ_per_mol": 62.3, "log10_of_the_rate_per_second_with_1_mol_per_L_of_etchant_with_its_parts_together": {"ωB97M-V": 1.9, "PBE0-D3(BJ)": 3.9, "r²SCAN-D4": 2.4, "LC-ωPBE-D3(BJ)": 2.5, "ωB97M-V in C-PCM": 2.1}}, {"celsius": 80, "barrier_by_ωB97M-V_kJ_per_mol": 62.4, "log10_of_the_rate_per_second_with_1_mol_per_L_of_etchant_with_its_parts_together": {"ωB97M-V": 3.6, "PBE0-D3(BJ)": 5.3, "r²SCAN-D4": 4.1, "LC-ωPBE-D3(BJ)": 4.2, "ωB97M-V in C-PCM": 3.9}}], "net_reaction": {"about": "That bond's reaction with the neutral reagent, between separate molecules in the continuum with no explicit water, each at 1 mol/L but for water, which is pure. The form of [OH][Al]([OH])(<-[OH2])[O][Al](<-[OH2])([F])[F] that is used has OH(Al) and OH(Al)(Al) in place of the named form's O(Al)(Al) and OH₂(Al), since none was found that is clearly lower by ωB97M-V. Against eight measured equilibria, ωB97M-V's net reactions are 28 kJ/mol (109%) too favourable for the four in which HF replaces a borate's OH, and 6 (47%) off on average for the rest.", "smiles": "Cl + [OH][Al]([OH])(<-[OH2])[O][Al](<-[OH2])([F])[F] >> [OH2]->[Al]([F])([F])[Cl] + [OH][Al]([OH])([OH])<-[OH2]", "free_energy_at_25_C_kJ_per_mol": {"ωB97M-V": 5.5, "PBE0-D3(BJ)": 8.2, "r²SCAN-D4": 10.9, "LC-ωPBE-D3(BJ)": 8.1, "CCSD(T)": 3.9, "ωB97M-V in C-PCM": 20.5}, "energy_without_thermal_terms_by_ωB97M-V_kJ_per_mol": 16.8}, "starts_in_the_search": 11767, "series": ["MF₂(H₂O)–OM(OH)₂(H₂O), in which what changes is the element M", "AlF₂(H₂O)–OAl(OH)₂(H₂O) with each etchant"], "structures_ang": {"the separate cluster": ["O 0.246 2.043 1.744", "Al 0.892 0.700 0.873", "O 0.935 1.002 -0.944", "O 2.445 0.309 1.514", "O -0.216 -0.752 0.807", "Al -1.362 -1.384 -0.453", "O -0.749 -0.586 -1.889", "F -1.219 -3.070 -0.473", "F -2.950 -0.953 -0.053", "H -0.648 2.347 1.539", "H 0.955 1.908 -1.293", "H -0.199 -1.282 1.624", "H 2.963 -0.393 1.098", "H -1.347 -0.319 -2.601", "H 0.253 0.431 -1.492"], "the reactants' complex": ["O 0.122 2.373 0.250", "Al 0.223 1.319 -1.188", "O 0.446 1.809 -2.859", "O -1.751 1.339 -1.357", "O 0.027 -0.411 -0.599", "Al -0.914 -1.136 0.890", "O -0.592 0.505 1.890", "F -2.461 -0.516 0.234", "F -1.626 -1.914 2.287", "Cl 3.379 -0.263 1.288", "O -1.178 -2.817 -0.150", "O 2.177 1.193 -1.058", "O 0.819 -1.851 1.480", "H 0.954 2.767 0.549", "H -0.359 1.940 -3.376", "H -2.193 0.676 -0.753", "H -2.199 2.190 -1.232", "H -0.325 1.325 1.347", "H -1.297 0.774 2.500", "H 0.755 -0.984 -0.882", "H -0.757 -3.624 0.191", "H -0.977 -2.790 -1.101", "H 2.594 0.710 -0.283", "H 2.669 0.936 -1.854", "H 1.659 -1.306 1.418", "H 0.803 -2.243 2.368"], "saddle 1": ["O -0.362 -1.530 -0.428", "Al 0.146 0.198 -1.192", "O 0.400 -0.453 -2.836", "O -1.684 0.628 -1.730", "O -0.305 1.003 0.488", "Al -1.638 0.565 1.634", "O -1.570 -1.170 1.919", "F -2.108 1.685 2.815", "F -2.973 0.662 0.513", "Cl 0.829 0.544 3.316", "O 0.758 2.006 -1.721", "O 2.321 -1.508 1.595", "O 1.949 -0.137 -0.579", "H -0.832 -1.557 0.462", "H 1.261 -0.860 -2.991", "H -2.358 0.654 -1.005", "H -2.043 0.081 -2.447", "H -0.796 -2.164 -1.020", "H -0.945 -1.440 2.608", "H 0.491 1.162 1.032", "H 0.780 2.194 -2.674", "H 0.360 2.779 -1.287", "H 1.810 -2.332 1.572", "H 1.845 -0.927 2.244", "H 2.558 0.617 -0.540", "H 2.106 -0.698 0.252"], "intermediate 1": ["O 2.805 0.574 -2.062", "Al 1.371 -0.006 -1.233", "O 0.414 -1.453 -1.653", "O 2.432 -1.103 0.056", "O 0.648 0.762 0.265", "Al -0.430 0.047 1.663", "O -1.153 -1.360 0.436", "F -1.842 1.033 1.211", "F 0.825 -1.155 2.076", "Cl 0.326 1.614 3.207", "O 0.284 1.150 -2.387", "O -2.076 1.682 -1.372", "O -1.588 -0.812 3.045", "H 3.655 0.264 -1.724", "H -0.605 -1.498 -0.406", "H 1.927 -1.254 0.901", "H 2.737 -1.970 -0.254", "H -2.052 -1.157 0.134", "H -0.139 -1.378 -2.442", "H 0.498 1.714 0.177", "H 0.683 1.980 -2.691", "H -2.031 1.433 -0.417", "H -0.639 1.368 -2.040", "H -2.787 1.139 -1.746", "H -1.130 -1.399 3.669", "H -2.134 -0.217 3.586"], "saddle 2": ["O 1.507 -0.453 -3.075", "Al 0.293 -0.477 -1.842", "O -1.327 -1.023 -2.258", "O 0.946 -1.683 -0.605", "O 0.054 0.932 -0.815", "Al -1.869 0.296 1.247", "O -2.832 -0.424 -0.267", "F -2.299 1.901 0.752", "F -0.848 -1.126 1.172", "Cl -3.357 -0.196 2.813", "O 1.767 1.235 1.151", "O 3.203 -0.977 0.434", "O -0.521 1.047 2.445", "H 1.361 0.066 -3.877", "H -1.462 -1.858 -2.727", "H 0.328 -1.663 0.173", "H 1.873 -1.492 -0.223", "H -3.540 0.151 -0.598", "H -2.289 -0.716 -1.086", "H -0.348 1.732 -1.179", "H 1.201 1.219 0.320", "H 2.186 2.109 1.182", "H 2.835 -0.140 0.812", "H 3.472 -1.514 1.195", "H 0.407 1.130 2.064", "H -0.743 1.926 2.794"], "the products' complex": ["O 2.444 -0.756 -3.042", "Al 1.240 -0.256 -1.899", "O -0.399 -0.484 -2.485", "O 1.339 -1.280 -0.370", "O 1.350 1.364 -1.220", "Al -1.728 0.461 1.159", "O -2.085 0.477 -0.759", "F -2.816 1.830 1.294", "F -0.865 -1.080 0.875", "Cl -1.194 0.446 3.435", "O -3.337 -0.696 1.436", "O 3.312 -0.735 1.257", "O -0.161 1.565 0.862", "H 3.378 -0.645 -2.819", "H -0.660 -1.335 -2.863", "H 0.489 -1.255 0.167", "H 2.099 -1.100 0.270", "H -2.433 1.305 -1.120", "H -1.451 0.080 -1.445", "H 1.302 2.130 -1.809", "H -3.187 -1.592 1.780", "H -4.055 -0.312 1.966", "H 3.429 -1.377 1.976", "H 3.134 0.108 1.705", "H 0.435 1.631 1.625", "H 0.421 1.508 0.025"]}, "run_times": ["search by a learned potential (OrbMol-v2) plus a model of solvation (26 atoms): 869 s on 32 vCPUs (AMD EPYC).", "convergence of saddles, with the descents to their ends, by B3LYP-D4 in C-PCM water, in PySCF, 6 runs (26 atoms): 515 to 989 s each on 8 vCPUs (AMD EPYC, Intel Xeon).", "relaxation of the lowest candidates by B3LYP-D4 in C-PCM water, in PySCF, 8 runs (15 to 26 atoms): 67 to 840 s each on 8 vCPUs (AMD EPYC, Intel Xeon).", "search by a learned potential (OrbMol-v2) plus a model of solvation, 8 runs (11 to 26 atoms): 74 to 942 s each on 16 vCPUs (AMD EPYC, Intel Xeon).", "vibrations by B3LYP-D4 in C-PCM water, in PySCF, 7 runs (26 atoms): 445 to 990 s each on 32 vCPUs (AMD EPYC, Intel Xeon).", "def2-TZVPD single points in PySCF, in four functionals in SMD water, and in ωB97M-V also in C-PCM and a vacuum, 10 runs (26 atoms): 505 to 904 s each on 8 vCPUs (AMD EPYC, Intel Xeon).", "vibrations by B3LYP-D4 in C-PCM water, in PySCF, 2 runs (15 atoms): 202 to 311 s each on 16 vCPUs (AMD EPYC).", "def2-TZVPD single points in PySCF, in four functionals in SMD water, and in ωB97M-V also in C-PCM and a vacuum, 6 runs (2 to 15 atoms): 9 to 401 s each on 4 vCPUs (AMD EPYC, Intel Xeon).", "relaxation of the lowest candidates by B3LYP-D4 in C-PCM water, in PySCF, 4 runs (2 to 11 atoms): 16 to 324 s each on 4 vCPUs (AMD EPYC).", "vibrations by B3LYP-D4 in C-PCM water, in PySCF, 4 runs (2 to 11 atoms): 7 to 184 s each on 4 vCPUs (AMD EPYC).", "search by a learned potential (OrbMol-v2) plus a model of solvation, 3 runs (2 to 10 atoms): 9 to 229 s each on 4 vCPUs (AMD EPYC)."]}